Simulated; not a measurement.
{"formula": "Fe2Rh9Pd", "space_group": "P4/mmm", "property": "magnetic ground state among collinear orders", "method": {"name": "r²SCAN", "program": "dft", "known_error": "On metals of V to Ni other than oxides and halides in our tests, it told rightly whether a magnet has a net moment or is an antiferromagnet in 82 of 96, made strong magnets' net moments 14% too large on average, and gave moments to 13 of 22 that have no magnetic order. Its competing phases and elements may have used any of our builds. Put on one zero, their energies agreed within 0.13 meV per atom in nine of ten, but about one magnetic run in fifty ended in another state."}, "notes": ["The moments are spins alone, and a site's is that within a sphere whose radius is about 0.4 of its atom's shortest bond.", "A label such as Rh3 counts that element's sites, in the structure's order.", "r²SCAN puts the magnetic metals Cr, Fe and Co too low in energy beside many of their compounds, so one that has been made can seem unstable, most of all where that element is among its competing phases.", "Plain r²SCAN's moments in the antiferromagnetic metals that we tested were about right where the measured ones are large, but 1 to 2 μB too high where those are about 2 μB or less. Plain r²SCAN also gives moments, small or large, to many metals that have no magnetic order."], "caution": "Some of these results are doubtful; see the notes after them.", "values": {"magnetic_order": "antiferromagnetic", "kind_of_order_is_decided_in_this_method": true, "net_moment_μB_per_formula_unit": 0.0, "site_moments_μB": {"Fe": [3.37, -3.37], "Rh3": [0.29, -0.29], "Rh4": [0.34, -0.34]}, "list_of_orders": [{"order": "the ground state's order (spins opposed in all of the Fe–Fe pairs at 3.76 Å, none at 3.79 Å and all at 7.67 Å)", "energy_meV_per_magnetic_atom": -28}, {"order": "spins opposed in none of the Fe–Fe pairs at 3.76 Å, none at 3.79 Å and all at 7.67 Å", "energy_meV_per_magnetic_atom": -11.5}, {"order": "spins opposed in all of the Fe–Fe pairs at 3.76 Å, none at 3.79 Å and none at 7.67 Å", "energy_meV_per_magnetic_atom": -10.6}, {"order": "spins opposed in none of the Fe–Fe pairs at 3.76 Å, half at 3.79 Å and none at 7.67 Å", "energy_meV_per_magnetic_atom": -6.2}, {"order": "parallel spins", "energy_meV_per_magnetic_atom": 0}]}, "structure": {"cell": {"a": 3.795, "c": 11.381}, "sites": [["Fe", "2g", 0, 0, 0.3344], ["Rh", "1c", 0.5, 0.5, 0], ["Rh", "2e", 0, 0.5, 0.5], ["Rh", "2h", 0.5, 0.5, 0.3357], ["Rh", "4i", 0, 0.5, 0.1719], ["Pd", "1a", 0, 0, 0]], "relaxed_in": "r²SCAN", "starting_structure": "a calculated one from the Alexandria database"}, "ground_state": {"method": "r²SCAN", "program": "dft", "energy_above_hull_meV_per_atom": 47}, "notes_on_the_results": {"notes": ["By their coarse meshes of k-points, the list's energies can be several meV off.", "Spins are opposed in all of the Fe–Fe pairs at 3.77 Å and in none at 3.80 Å. The spins form alternating (001) layers, 3.8 to 7.6 Å apart.", "This is the lowest state found from 14 collinear starts. The list's distances and energies, per Fe, are from rougher runs with fewer k-points, on the structure relaxed from parallel spins. With the two compared states relaxed and with the full k-points, this state lies 25 meV per Fe below parallel spins. The list leaves out further states, from +0.6 up."]}}